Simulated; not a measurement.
{"material": "amorphous SiO₂/largely crystalline HfO₂ with an oxide layer of 75% Sr and 25% Ge", "family": "dipole layers between amorphous silica and largely crystalline hafnia", "design": {"dopant": "Ge", "codopant": "Sr", "share": 75}, "added_cations_1e14_per_cm2": {"Ge": 1.81, "Sr": 5.44}, "method": "Learned potentials made this structure. NEP89 quenched the two films, and PET-MAD relaxed them, and then, with every mass set to 25 u, melted the middle of the stack at 5000 K, held it at 3200 K for 4.5 ps, cooled it to 1400 K in 9 ps and then to 100 K, and relaxed it. r²SCAN at 500 eV (PAW, Γ point, dipole correction) then relaxed it for up to 12 steps, towards 0.12 eV/Å. Atoms tagged 0 stayed where the potentials put them, and those tagged 2 moved as one body. The undoped stacks' and crystalline oxides' values were calculated beforehand in the DFT code, with the same PAW files. A threshold shift is the vacuum step of a blank, which is the same stack with a layer of HfO₂, less this stack's.", "check_against_measurements": "This method missed its check: for six elements, differences between mean shifts were 0.32 V off, where 0.25 was allowed and predicting no change gives 0.44. That supports a large change's direction, and not its size. The other quantities are unchecked. No measured shift was compared for Ge. Measured with Sr alone, in other stacks: the most negative of five caps of unknown dose (Kirsch et al., Applied Physics Letters, 2008), whose shifts were 0.25 to 0.6 V in size (Sivasubramani et al., VLSI Symposium 2007).", "limits": "There is no silicon channel, gate metal or fixed charge, and the layer was put at the interface by hand. The potentials have no explicit long-range electrostatics. PET-MAD's energies favour large dipoles more than r²SCAN's do, so it probably exaggerates differences between layers. The slab's free faces can set its gap. The melt's height is fixed by an assumed volume for each oxide, which the added thickness mostly repeats.", "note": "This is one small glass. Its step scatters from glass to glass by 0.6 to 1.2 V, depending on the layer, so only the mean of many is a prediction. A state's shares are as the DFT code divides it among the atoms, and another division would give other shares.", "zero_of_the_shifts": "The blank only adds HfO₂ to HfO₂, which should shift nothing, yet its vacuum step lies 0.26 ± 0.05 V from that of the stack with no layer, for an unknown cause. So the zero of these shifts is unsure by about that much, and those from the blank were mostly more negative than the measured ones.", "threshold_shift_of_all_cells_V": {"mean": -0.923, "standard_error": 0.083, "cells": 128, "mean_from_the_stack_with_no_layer": -0.659}, "r2SCAN": {"vacuum_step_hafnia_less_silica_eV": -0.815, "slab_gap_eV": 3.856, "highest_filled_state_shares": {"O": 0.95, "Si": 0.0, "Hf": 0.04, "Sr": 0.0, "Ge": 0.0}, "lowest_empty_state_shares": {"O": 0.5, "Si": 0.02, "Hf": 0.03, "Sr": 0.38, "Ge": 0.07}, "threshold_shift_V": -0.881, "largest_force_left_eV_per_angstrom": 0.08, "dopants": {"Ge": {"effective_coordination_number": 4.29, "oxygen_bond_angstrom": 1.795, "share_of_its_oxygens_on_Si": 0.11, "share_of_its_oxygens_on_Hf": 0.67}, "Sr": {"effective_coordination_number": 5.11, "oxygen_bond_angstrom": 2.476, "share_of_its_oxygens_on_Si": 0.29, "share_of_its_oxygens_on_Hf": 0.62}}, "Si_O_Si_bridges": 46, "oxygens_on_one_Si": 4, "O_O_bonds": 0}, "structure_from_the_learned_potentials": {"cell_angstrom": [10.5, 10.5, 29.0], "elements": "O O O O O Si Si O O O O O O O Si O O Si O O O Si Si Si Si O O Si O O O Si O Si O O O O O O O Si O O O Si O Si O O Si Si O O Si O Si O O Si Si O O O Si O Si O O Si O Si O O O O Hf Hf O Hf Hf O O O O O O O O Hf O O Hf Hf O Hf O Hf Hf O O O Hf O Hf Hf O Hf O Hf O O O O Hf O Hf Hf O Hf O Hf O Hf O O O O O O O O O O O O O O O Hf Hf Hf O O Sr Ge Sr Sr O Sr O O O Sr O O O O O O Sr Ge", "tags": "000100001100000111100001011101001111100100100110101111101101001110011110211212212211111222212122211111211222112122121222111211122212112221212112111111111111111111", "positions_angstrom": [[8.595, 2.858, 5.199], [7.49, 2.323, 7.509], [4.572, 2.184, 7.793], [4.45, 6.415, 12.012], [8.938, 7.068, 8.45], [7.246, 3.088, 6.1], [4.482, 1.883, 6.204], [7.182, 4.684, 6.382], [7.776, 3.059, 11.795], [4.548, 0.243, 9.524], [0.291, 10.341, 7.863], [3.583, 8.041, 5.747], [9.866, 8.601, 6.157], [5.073, 6.066, 6.311], [10.054, 2.414, 5.801], [9.983, 4.531, 11.568], [1.873, 5.682, 12.042], [4.189, 1.814, 9.301], [2.616, 2.069, 9.708], [5.875, 2.416, 5.52], [7.478, 7.368, 6.349], [3.532, 6.531, 6.351], [8.811, 2.454, 8.431], [4.356, 8.06, 12.054], [6.568, 6.095, 6.886], [8.719, 3.721, 9.391], [2.091, 10.163, 10.308], [4.4, 2.478, 11.963], [2.935, 6.519, 7.872], [3.398, 5.004, 9.978], [10.207, 0.818, 5.463], [3.209, 9.513, 6.335], [3.824, 3.928, 12.382], [10.034, 8.662, 11.667], [0.638, 1.513, 11.678], [3.244, 1.35, 12.103], [8.983, 1.141, 9.339], [2.65, 5.409, 5.537], [6.499, 6.269, 8.507], [5.035, 2.594, 10.457], [4.184, 0.282, 5.959], [2.167, 3.931, 6.078], [0.948, 5.629, 9.56], [8.343, 9.506, 7.976], [10.048, 2.59, 7.411], [7.658, 6.822, 9.516], [5.596, 2.053, 12.966], [9.527, 10.202, 8.873], [7.821, 5.686, 10.69], [0.786, 3.398, 5.375], [3.414, 5.263, 11.583], [1.992, 1.168, 10.978], [9.911, 9.387, 10.213], [3.929, 8.41, 10.508], [0.508, 5.712, 11.116], [2.064, 4.099, 7.713], [3.396, 9.598, 9.528], [0.564, 9.122, 12.779], [1.741, 9.798, 5.739], [8.523, 4.211, 10.902], [8.673, 8.107, 7.181], [3.147, 9.31, 7.937], [10.243, 7.085, 11.385], [5.876, 8.634, 12.396], [7.175, 9.19, 11.584], [3.262, 2.797, 5.674], [2.335, 5.307, 8.783], [7.233, 8.249, 10.229], [7.915, 1.463, 13.93], [7.139, 1.71, 12.531], [7.119, 0.348, 11.574], [0.245, 10.005, 6.273], [3.925, 2.725, 23.734], [5.117, 2.894, 20.042], [5.056, 1.021, 18.204], [1.484, 2.724, 23.795], [9.038, 0.962, 19.62], [2.633, 4.474, 23.369], [9.133, 7.974, 21.78], [1.156, 9.71, 18.274], [0.044, 6.223, 22.27], [9.174, 9.729, 23.731], [4.852, 4.534, 17.839], [2.26, 7.863, 18.152], [6.601, 2.411, 16.162], [5.037, 9.696, 20.078], [2.607, 2.728, 19.672], [9.173, 2.728, 23.733], [6.732, 2.726, 23.788], [2.632, 0.974, 23.368], [6.413, 0.976, 21.97], [7.773, 6.33, 19.687], [7.879, 4.476, 23.362], [3.646, 4.469, 19.698], [1.483, 9.722, 23.794], [0.046, 2.726, 22.265], [9.136, 0.982, 21.777], [9.371, 8.498, 16.389], [3.583, 0.959, 19.616], [10.307, 9.676, 20.113], [2.356, 4.88, 17.935], [7.775, 2.623, 19.769], [2.632, 7.973, 23.371], [6.626, 6.268, 16.275], [1.03, 6.285, 18.641], [5.294, 6.226, 22.26], [6.409, 4.476, 21.971], [7.88, 7.975, 23.363], [0.726, 9.238, 16.207], [6.374, 2.681, 18.348], [3.885, 0.976, 21.783], [10.266, 0.711, 18.077], [6.733, 6.226, 23.786], [3.926, 9.728, 23.74], [8.841, 8.069, 19.718], [3.884, 7.98, 21.784], [3.662, 7.954, 19.659], [7.882, 0.976, 23.36], [1.161, 0.975, 21.979], [0.048, 9.724, 22.264], [10.249, 6.214, 20.192], [8.924, 4.442, 19.628], [2.472, 6.192, 20.079], [5.295, 2.726, 22.262], [5.023, 6.185, 20.004], [2.503, 0.645, 17.778], [10.12, 4.801, 17.991], [1.159, 4.476, 21.983], [1.485, 6.223, 23.801], [3.928, 6.226, 23.737], [7.441, 4.432, 18.103], [6.733, 9.727, 23.788], [7.597, 0.894, 17.885], [2.519, 9.718, 19.884], [9.13, 4.482, 21.778], [3.881, 4.48, 21.781], [9.174, 6.225, 23.742], [10.219, 2.765, 20.069], [1.161, 7.97, 21.982], [6.278, 9.754, 18.404], [5.294, 9.727, 22.265], [6.334, 6.28, 18.22], [7.712, 8.265, 17.843], [6.41, 7.977, 21.972], [1.093, 2.717, 17.829], [3.518, 4.744, 16.549], [8.425, 4.885, 15.896], [10.257, 0.628, 13.702], [3.043, 3.201, 15.964], [1.526, 7.511, 14.375], [7.716, 9.785, 19.89], [9.651, 6.932, 15.329], [10.212, 7.904, 18.199], [4.063, 1.13, 15.863], [6.029, 10.095, 16.095], [5.081, 8.019, 18.086], [8.713, 10.245, 15.579], [3.542, 8.447, 13.369], [3.457, 6.16, 15.598], [8.553, 8.881, 12.385], [5.242, 7.82, 15.197], [7.349, 0.812, 15.885]]}, "structure_after_r2SCAN": {"cell_angstrom": [10.5, 10.5, 29.0], "elements": "O O O O O Si Si O O O O O O O Si O O Si O O O Si Si Si Si O O Si O O O Si O Si O O O O O O O Si O O O Si O Si O O Si Si O O Si O Si O O Si Si O O O Si O Si O O Si O Si O O O O Hf Hf O Hf Hf O O O O O O O O Hf O O Hf Hf O Hf O Hf Hf O O O Hf O Hf Hf O Hf O Hf O O O O Hf O Hf Hf O Hf O Hf O Hf O O O O O O O O O O O O O O O Hf Hf Hf O O Sr Ge Sr Sr O Sr O O O Sr O O O O O O Sr Ge", "tags": "000100001100000111100001011101001111100100100110101111101101001110011110211212212211111222212122211111211222112122121222111211122212112221212112111111111111111111", "positions_angstrom": [[8.595, 2.858, 5.199], [7.49, 2.323, 7.509], [4.572, 2.184, 7.793], [4.452, 6.478, 11.97], [8.938, 7.068, 8.45], [7.246, 3.088, 6.1], [4.482, 1.883, 6.204], [7.182, 4.684, 6.382], [7.78, 3.098, 11.639], [4.614, 0.241, 9.502], [0.291, 10.341, 7.863], [3.583, 8.041, 5.747], [9.866, 8.601, 6.157], [5.073, 6.066, 6.311], [10.054, 2.414, 5.801], [10.006, 4.532, 11.553], [1.932, 5.596, 12.018], [4.26, 1.811, 9.3], [2.705, 2.093, 9.723], [5.875, 2.416, 5.52], [7.478, 7.368, 6.349], [3.532, 6.531, 6.351], [8.811, 2.454, 8.431], [4.404, 8.124, 11.911], [6.568, 6.095, 6.886], [8.773, 3.781, 9.313], [2.181, 10.19, 10.332], [4.551, 2.494, 11.924], [2.935, 6.519, 7.872], [3.426, 4.995, 9.952], [10.207, 0.818, 5.463], [3.209, 9.513, 6.335], [4.028, 3.962, 12.339], [10.065, 8.661, 11.644], [0.765, 1.59, 11.691], [3.374, 1.388, 12.104], [8.994, 1.15, 9.345], [2.65, 5.409, 5.537], [6.499, 6.269, 8.507], [5.155, 2.59, 10.41], [4.184, 0.282, 5.959], [2.167, 3.931, 6.078], [0.955, 5.624, 9.554], [8.343, 9.506, 7.976], [10.048, 2.59, 7.411], [7.664, 6.828, 9.491], [5.764, 1.988, 12.885], [9.527, 10.202, 8.873], [7.861, 5.719, 10.676], [0.786, 3.398, 5.375], [3.491, 5.259, 11.552], [2.098, 1.198, 10.991], [9.919, 9.368, 10.185], [3.998, 8.37, 10.357], [0.556, 5.696, 11.117], [2.064, 4.099, 7.713], [3.442, 9.62, 9.495], [0.627, 9.178, 12.677], [1.741, 9.798, 5.739], [8.571, 4.252, 10.824], [8.673, 8.107, 7.181], [3.147, 9.31, 7.937], [10.349, 7.086, 11.392], [5.931, 8.647, 12.281], [7.243, 9.176, 11.493], [3.262, 2.797, 5.674], [2.335, 5.307, 8.783], [7.238, 8.262, 10.137], [8.229, 1.486, 13.64], [7.301, 1.694, 12.344], [7.212, 0.324, 11.429], [0.245, 10.005, 6.273], [4.292, 2.793, 23.084], [5.472, 2.987, 19.43], [5.382, 1.088, 17.614], [1.85, 2.792, 23.144], [9.381, 1.043, 18.976], [3.0, 4.541, 22.719], [9.5, 8.041, 21.13], [1.454, 9.774, 17.64], [0.411, 6.291, 21.62], [9.541, 9.796, 23.08], [5.193, 4.524, 17.2], [2.581, 7.923, 17.47], [6.88, 2.484, 15.628], [5.37, 9.746, 19.444], [2.972, 2.779, 19.042], [9.54, 2.796, 23.082], [7.099, 2.794, 23.137], [2.999, 1.041, 22.718], [6.78, 1.044, 21.319], [8.136, 6.379, 19.103], [8.246, 4.543, 22.711], [3.997, 4.526, 19.065], [1.85, 9.79, 23.143], [0.413, 2.793, 21.614], [9.502, 1.05, 21.126], [9.61, 8.429, 15.818], [3.907, 0.996, 18.988], [10.656, 9.751, 19.448], [2.707, 4.923, 17.323], [8.131, 2.694, 19.145], [2.999, 8.04, 22.72], [6.939, 6.314, 15.669], [1.374, 6.333, 18.001], [5.661, 6.294, 21.61], [6.775, 4.544, 21.32], [8.246, 8.042, 22.712], [0.946, 9.287, 15.617], [6.693, 2.766, 17.751], [4.252, 1.044, 21.132], [10.589, 0.81, 17.402], [7.099, 6.294, 23.136], [4.292, 9.796, 23.09], [9.18, 8.126, 19.11], [4.251, 8.047, 21.133], [3.983, 8.01, 19.005], [8.249, 1.044, 22.71], [1.528, 1.042, 21.328], [0.415, 9.791, 21.613], [10.615, 6.271, 19.553], [9.284, 4.5, 18.99], [2.822, 6.269, 19.434], [5.662, 2.793, 21.611], [5.38, 6.238, 19.343], [2.819, 0.682, 17.14], [10.476, 4.848, 17.361], [1.526, 4.544, 21.333], [1.852, 6.291, 23.15], [4.295, 6.294, 23.086], [7.786, 4.51, 17.492], [7.1, 9.794, 23.138], [7.924, 0.968, 17.293], [2.845, 9.755, 19.244], [9.497, 4.549, 21.127], [4.248, 4.547, 21.13], [9.541, 6.293, 23.091], [10.584, 2.822, 19.424], [1.528, 8.038, 21.331], [6.602, 9.816, 17.8], [5.661, 9.794, 21.614], [6.714, 6.345, 17.63], [7.999, 8.25, 17.266], [6.777, 8.044, 21.321], [1.445, 2.789, 17.241], [3.851, 4.714, 15.935], [8.631, 4.838, 15.21], [10.746, 0.629, 13.817], [3.316, 3.192, 15.356], [1.774, 7.449, 14.061], [8.065, 9.848, 19.257], [9.961, 6.844, 14.809], [10.529, 7.937, 17.588], [4.388, 1.136, 15.234], [6.32, 10.158, 15.561], [5.398, 8.08, 17.445], [8.934, 10.176, 15.132], [3.601, 8.676, 13.155], [3.765, 6.13, 14.998], [8.566, 8.772, 12.321], [5.458, 7.895, 14.824], [7.647, 0.865, 15.38]]}, "run_times": ["melt and quench of 2 cells with the learned potential PET-MAD, 64 runs (162 atoms): 2,434 to 6,188 s each on 4 vCPUs (AMD EPYC, Intel Xeon).", "r²SCAN relaxation, 128 runs (162 atoms): 106 to 1,242 s each on 16 vCPUs (AMD EPYC, Intel Xeon).", "HSE06 single point, 4 runs (162 atoms): 413 to 866 s each on 16 vCPUs (AMD EPYC, Intel Xeon)."]}